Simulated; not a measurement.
{"title": "Selective deposition: MoO₂Cl₂ [dichlorodioxomolybdenum] on a layer of the inhibitor BuSH [butanethiol] on dried amorphous SiO₂, with strained, exposed Si and 1.4 free OH per nm²", "layer": {"each_molecule_binds_by": "BuSH → C₄H₉S* + H*", "molecules_in_the_full_cell": 1, "molecules_per_nm2": 0.7, "note": "The layer is taken as given here, whether or not it would form and last at a process's temperature."}, "notation": "A star marks what is bound to the surface, and an inhibitor's group is written as its formula in square brackets.", "series": [{"series": "Selective deposition: MoO₂Cl₂ [dichlorodioxomolybdenum] on a layer of BuSH [butanethiol] on each surface", "what_changes": "the surface"}, {"series": "Selective deposition: each precursor on a layer of BuSH [butanethiol] on dried amorphous SiO₂, with strained, exposed Si and 1.4 free OH per nm²", "what_changes": "the precursor"}, {"series": "Selective deposition: MoO₂Cl₂ [dichlorodioxomolybdenum] on a layer of each inhibitor on dried amorphous SiO₂, with strained, exposed Si and 1.4 free OH per nm²", "what_changes": "the inhibitor"}], "method": {"slab": "The slab was cut from a glass that the learned potential PET-MAD-S 1.6 quenched from the melt, and that r²SCAN+rVV10 relaxed to zero stress. Its lower part is held, and the cut bonds there are capped with H or OH. That potential chose which silanols to condense, and annealed the top, and r²SCAN+rVV10 then chose among several forms. Learned potentials proposed the layer's packing. For this record DFT relaxed all but the 34 held atoms of the slab's 110 (Si₂₉C₄H₁₈SO₅₈), in a periodic cell of 12.05 by 12.04 Å at 91° (1.45 nm²) that is 25 Å high.", "dft": "Plane-wave PAW DFT, with a cutoff of 540 eV (around which the plane waves fade out), the Γ point alone, Gaussian smearing of 0.01 eV and a dipole correction. Each gas is one molecule in a box, at the same cutoff. Structures were converged on r²SCAN+rVV10's own forces, to 0.05 eV/Å, or at worst 0.1, unless a doubt says otherwise, by our optimiser, in which a learned potential only chooses the next point. Each energy is then a single point with a search for lower electronic states, magnetic ones included. The values in HSE06-D3(BJ), optB88-vdW, rev-vdW-DF2 and ωB97M-V are such single points on r²SCAN+rVV10's structures, and not those methods' own minima or saddles.", "search": "The structures were proposed by the potential PET-MAD (PET-MAD-S 1.6, learned from r²SCAN without spin), with D3(BJ) added. For binding, the whole precursor was dropped on the layer from up to 32 starts, and the lowest were briefly annealed with the layer. A reaction's own start counts as bound too, unless the potential's way in to it has a hump that would hinder it. A lower start behind such a hump is noted, or listed as a reaction if it binds by over 1.8 eV. Each search's energies count from the lowest, in DFT, of a few forms of the layer alone, among them any lower one that it had itself made. These reactions were searched, unless a note says otherwise: up to three sorts with the face itself, at the roomiest places that the layer leaves, and the likeliest of a few sorts of attack on the inhibitor. For each, the precursor was lowered into the layer from up to 32 starts, held with its bonds half made, and annealed. The lowest structures were climbed to saddles, or scanned along those bonds. Where the top was low, the precursor was also drawn back out by stages, to look for a higher point on its way in. DFT then converged the best path's top and its products, but didn't follow the path between them. A saddle has a negative curvature in DFT along the reacting bonds, and may have soft unstable motions besides. Where none was reached, the top is a structure that springs held, without the springs' energy, which can lie above or below the true saddle. Where the way in has a top too, the values are for the one whose free energy at 500 K is estimated to be higher, and each rate takes whichever is higher by its own method and temperature. A second learned potential also annealed some of the best structures, and its structure is used where DFT found that clearly lower. A lower pose or path, or another reaction altogether, may exist.", "states": "All of these are r²SCAN+rVV10's, unless a key names another method. An atom's number is its place in the cell, and a bonded neighbour is any atom within about 1.3 times the sum of the covalent radii, which at a saddle can be a mere contact. Energies count from the surface before the step, with any arriving gas far away. A slab's gap and edges are those of the whole thin slab at its k-points, surface states and underside included, so they aren't the material's own. The dipole is the whole cell's, and is positive where its positive end is on top. The room above a site is the mean distance to the inhibitors' nearest heavy atom from points 1.5, 3 and 4.5 Å above it, each counted up to 6 Å. Positions are those of the precursor and the atoms that hold it, with the vacuum along +z.", "rates": "Rates are by transition-state theory, from each named method's energies on r²SCAN+rVV10's structures, with a value for each temperature. The spread is the range of the methods' logarithms. rev-vdW-DF2 and optB88-vdW are close kin, so their agreement shows little. Gases are ideal, with their translation, rigid rotation, symmetry number and spin. Calculated vibrations are r²SCAN+rVV10's harmonic ones, of the whole molecule and of the surface's light atoms that it engages. A small imaginary one counts as real, and any under 50 cm⁻¹ is raised to that. Estimated vibrations come from a rule of ours, which turns a gas's rigid motions into soft vibrations and is fitted to calculated ones, so their prefactors are only typical ones. On 919 calculated states, most of them outside that fit, it misses the free energy's thermal part by 12% on average (about 13-fold in a rate at 280 °C), and by far more with bulky ligands, so it's shifted to match a like calculated state where there is one. Every site is taken to cover 0.2 nm², to match the calculated one, to ignore its neighbours and to trap each molecule that strikes it while it's empty. Desorption follows from that by detailed balance. “At once” marks a constant over kT/h, about 10¹³ s⁻¹, where this theory fails and no spread is given. A reaction's rate is how fast an unreacted site is converted for good, if that were its only reaction. A product can fall back until its by-product leaves, or until a further step uses it up, which is assumed to take a second. Only the time that a site spends unreacted is counted, so a rate can exceed that step's. The rate includes the wait for a molecule, so it can't exceed the collisions, and methods that all reach that limit may still differ on the barrier. Tunnelling, other conformers and a weakly bound molecule's free gliding are left out, so the spread isn't the whole error. These are single steps on an ideal face, and not rates of growth."}, "known_errors": ["This method's transition states missed our check against measurements: r²SCAN+rVV10 put 18 of 19, mostly of small molecules on silicon and metals, lower against the gas than experiments do, and was off by 0.38 eV on average (76% of their mean size, or 3.7 decades in a rate at 250 °C), and rev-vdW-DF2 by 0.30 eV (59%). A second check judged r²SCAN+rVV10's mean errors by pass marks that we fixed beforehand. Its measurements are mostly of small molecules, and its desorptions mostly of weakly bound ones, near 200 K. The 55 free-energy barriers to desorption from metals were 22% off, mostly too high, which passes, but is no better than guessing one value for all (rev-vdW-DF2 was 30% off, mostly too low, and misses). Without Au and Ag r²SCAN+rVV10's error is 32%, which would miss. The 31 on bare oxides and graphite were 18% off, which passes (rev-vdW-DF2 was 29% off, and misses). The 20 prefactors of desorption were 1.5 decades off, mostly too high, which only just passes, but is no better than guessing one value for all. The 16 free-energy barriers to a first reaction on metals were 26% off, mostly too low, which misses (rev-vdW-DF2 was 26% off, mostly too low, and misses). The 14 free-energy barriers to a layer's decomposition on metals were 51% off, mostly too high, which misses, and is no better than guessing one value for all (rev-vdW-DF2 was 50% off, and misses). The worst was four times too high, in a perfect layer that left its fragments no free site, and 3 more layers gave no value. The 10 chances that a precursor reacts at a collision were 4.2 decades off, too high in 8, which misses, and is no better than guessing one value for all (rev-vdW-DF2 was 4.0 decades off, too high in 8, and misses). About half of those references are our estimates from the dose that saturates a face, whereas the calculation is for its best site. The 12 chances that H₂ or CH₄ reacts at a collision with a metal were 1.6 decades off, too high in 12, which passes (rev-vdW-DF2 was 1.0 decades off, too high in 10, and passes). The 43 full layers' densities were 27% off, which misses. On metals the outcome was right for 42 of 43 molecules that react on heating, and 18 of 27 that leave whole, which misses. Another 5 of its slowest cases hadn't ended. No rate was checked for a precursor of Mo, Ru or Hf, on a native oxide, or for any precursor on a layer.", "The layer is one packing in a small periodic cell, on an ideal slab, and a missing molecule repeats in every cell. A real layer has a range of gaps, and boundaries and dirt, and can spread aside to make room. A co-reactant can also change it, as by hydrolysing a silane's remaining ligands. So these numbers don't say whether a real film grows. No barrier in a layer has been checked against a measurement.", "Forty cases on layers were searched again, from another seed and with twice the effort. In r²SCAN+rVV10, 76 bound states moved by 0.06 eV on average (5% of the binding), and three were lower by 0.2 to 0.9 eV. 126 reactions' tops moved by 0.15 eV (13% of their mean distance from the gas's level): 12 were lower by 0.2 to 1.3 eV, and 14 higher by 0.2 to 1.0. So the fastest rate at 250 °C moved over a hundredfold on 17 of 75 faces. Both searches share their potentials and their rules for sites, and can miss the same path.", "Outside the rates, energies are electronic ones, extrapolated to no smearing, with no zero-point, thermal or entropy terms and no spin–orbit coupling. They hold for this slab and coverage, and the slab's size wasn't varied for this case.", "These are calculated steps on ideal slabs, and no forecast of whether or where a film grows, even where the methods agree. A rule that we built on such steps called 22 of 50 published cases of selective deposition rightly (44%), where always saying “no selectivity” gets 25.", "The dried SiO₂ slab isn't in its lowest form. The values here count from the slab as it was prepared, unless they say otherwise."], "doubts": ["This is one patch of 1.5 nm² of one glass, whose sites differ from each other and from other patches'. It has strained small rings, and hollows about 5 Å deep. Its two silanols are a vicinal pair, with no hydrogen bond. One top Si is strongly flattened, and may be unusually reactive."], "on_the_full_layer": {"the_layer_alone": {"room_above_the_roomiest_site_Å": 5.9, "gap_eV": {"r²SCAN+rVV10": 4.8, "HSE06-D3(BJ)": 5.6}, "band_edges_from_the_vacuum_eV": {"r²SCAN+rVV10": {"highest_filled": -6.79, "lowest_empty": -2.0}, "HSE06-D3(BJ)": {"highest_filled": -7.36, "lowest_empty": -1.76}}, "dipole_e_Å": -0.44}, "binding": {"value": {"quantity": "adsorption energy of the whole precursor, which is negative where it binds", "eV": {"r²SCAN+rVV10": -0.74, "HSE06-D3(BJ)": -0.81, "optB88-vdW": -0.74, "rev-vdW-DF2": -0.53, "ωB97M-V": -0.74}, "agreement": "The slab's 5 methods with dispersion agree on the sign, and span 0.28 eV, or 38% of r²SCAN+rVV10's value."}, "held_by": "hydrogen bonding of its O to an inhibitor's H", "shortest_distances_Å": {"its O to an inhibitor's H": 2.19}, "height_of_its_Mo_above_the_undisturbed_layer's_highest_heavy_atom_Å": 0.1, "bader_charge_of_the_bound_molecule_e": -0.03}, "reactions": [{"sort": "a reaction in which the face's O–Si bond parts", "equation": "MoO₂Cl₂ → MoO₂Cl₂*, with new covalent bonds", "outcome": "DFT converged a saddle. On the way in between the inhibitors, the potential found no hump that lay above both its own top of the reaction and a level 1.1 eV under the gas.", "doubts": ["Some of these results are doubtful; see the notes after them."], "values": [{"quantity": "energy of the saddle, from the layer and the gas apart", "eV": {"r²SCAN+rVV10": -0.58, "HSE06-D3(BJ)": -0.61, "optB88-vdW": -0.58, "rev-vdW-DF2": -0.41, "ωB97M-V": -0.49}, "agreement": "The slab's 5 methods with dispersion agree on the sign, and span 0.20 eV, or 34% of r²SCAN+rVV10's value."}, {"quantity": "barrier, from the bound precursor to the saddle", "eV": {"r²SCAN+rVV10": 0.16, "HSE06-D3(BJ)": 0.2, "optB88-vdW": 0.16, "rev-vdW-DF2": 0.12, "ωB97M-V": 0.24}, "agreement": "The slab's 5 methods with dispersion span 0.12 eV, or 75% of r²SCAN+rVV10's value."}, {"quantity": "reaction energy with all the products on the surface, from the layer and the gas apart", "eV": {"r²SCAN+rVV10": -1.6, "HSE06-D3(BJ)": -1.61, "optB88-vdW": -1.43, "rev-vdW-DF2": -1.28, "ωB97M-V": -1.4}, "agreement": "The slab's 5 methods with dispersion agree on the sign, and span 0.33 eV, or 21% of r²SCAN+rVV10's value."}], "states": [{"state": "the reaction's top", "energy_eV": -0.58, "lengths_Å": {"O113–Si75": 2.22, "O80–Si75": 1.76, "Mo111–O80": 2.3}, "height_of_its_Mo_above_the_undisturbed_layer's_highest_heavy_atom_Å": 0.4, "bonded_neighbours_Å": {"Si75": "O64 1.62, O73 1.66, O89 1.66, O80 1.76, O113 2.22", "O80": "Si79 1.69, Si75 1.76, Mo111 2.30", "Mo111": "O112 1.68, O113 1.73, O80 2.30, Cl115 2.24, Cl114 2.27", "O113": "Mo111 1.73, Si75 2.22"}, "bader_charges_e": {"Si75": 3.34, "O80": -1.61, "Mo111": 2.53, "O113": -0.92}, "gap_eV": {"r²SCAN+rVV10": 1.59, "HSE06-D3(BJ)": 2.44}, "dipole_e_Å": -0.34}, {"state": "the products on the surface", "energy_eV": -1.6, "lengths_Å": {"O113–Si75": 1.62, "O80–Si75": 3.07, "Mo111–O80": 1.89}, "height_of_its_Mo_above_the_undisturbed_layer's_highest_heavy_atom_Å": 0.7, "bonded_neighbours_Å": {"Si75": "O73 1.61, O113 1.62, O64 1.63, O89 1.64", "O80": "Si79 1.63, Mo111 1.89", "Mo111": "O112 1.66, O113 1.88, O80 1.89, Cl115 2.29, Cl114 2.30", "O113": "Si75 1.62, Mo111 1.88"}, "bader_charges_e": {"Si75": 3.35, "O80": -1.35, "Mo111": 2.65, "O113": -1.35}, "gap_eV": {"r²SCAN+rVV10": 1.46, "HSE06-D3(BJ)": 2.28}, "dipole_e_Å": -0.73}], "positions_Å": {"the reaction's top": "O64 0.02 9.45 13.54; O73 2.30 9.47 14.80; Si75 0.97 8.54 14.49; Si79 -0.78 6.01 14.77; O80 -0.21 7.51 15.30; O89 1.71 7.24 13.76; Mo111 -1.31 8.92 16.75; O112 -2.48 8.98 15.55; O113 0.16 9.66 16.23; Cl114 -1.35 7.03 18.00; Cl115 -2.07 10.32 18.32"}, "notes_on_the_results": {"doubts": ["Its saddle wasn't followed down to the reactants and the products."]}}, {"sort": "an attack at the S that anchors the inhibitor, with a ligand going to the face's Si", "equation": "[C₄H₉S]* + MoO₂Cl₂ → Cl* + [C₄H₉S]MoO₂Cl", "outcome": "DFT converged a saddle, which in the learned potential leads from the whole precursor to the products. On the way in between the inhibitors, the potential found no hump that lay above both its own top of the reaction and a level 1.1 eV under the gas.", "values": [{"quantity": "energy of the saddle, from the layer and the gas apart", "eV": {"r²SCAN+rVV10": 0.31, "HSE06-D3(BJ)": 0.21, "optB88-vdW": 0.27, "rev-vdW-DF2": 0.41, "ωB97M-V": 0.37}, "agreement": "The slab's 5 methods with dispersion agree on the sign, and span 0.20 eV, or 65% of r²SCAN+rVV10's value."}, {"quantity": "barrier, from the bound precursor to the saddle", "eV": {"r²SCAN+rVV10": 1.04, "HSE06-D3(BJ)": 1.01, "optB88-vdW": 1.01, "rev-vdW-DF2": 0.94, "ωB97M-V": 1.11}, "agreement": "The slab's 5 methods with dispersion span 0.17 eV, or 16% of r²SCAN+rVV10's value."}, {"quantity": "reaction energy with all the products on the surface, from the layer and the gas apart", "eV": {"r²SCAN+rVV10": -0.63, "HSE06-D3(BJ)": -0.77, "optB88-vdW": -0.68, "rev-vdW-DF2": -0.52, "ωB97M-V": -0.6}, "agreement": "The slab's 5 methods with dispersion agree on the sign, and span 0.25 eV, or 40% of r²SCAN+rVV10's value."}, {"quantity": "reaction energy with its last product in the gas, from the layer and the gas apart", "eV": {"r²SCAN+rVV10": 0.18, "HSE06-D3(BJ)": 0.23, "optB88-vdW": 0.33, "rev-vdW-DF2": 0.17, "ωB97M-V": 0.26}, "agreement": "The slab's 5 methods with dispersion agree on the sign, and span 0.16 eV, or 89% of r²SCAN+rVV10's value."}], "states": [{"state": "the reaction's top", "energy_eV": 0.31, "lengths_Å": {"Mo111–S100": 2.37, "Cl114–Si71": 2.22, "Mo111–Cl114": 2.81, "S100–Si71": 2.7}, "height_of_its_Mo_above_the_undisturbed_layer's_highest_heavy_atom_Å": 0.8, "bonded_neighbours_Å": {"Si71": "O78 1.63, O66 1.63, O65 1.63, Cl114 2.22, S100 2.70", "S100": "C99 1.84, Mo111 2.37, Si71 2.70", "Mo111": "O112 1.68, O113 1.69, Cl115 2.26, Cl114 2.81, S100 2.37", "Cl114": "Si71 2.22, Mo111 2.81"}, "bader_charges_e": {"Si71": 3.21, "S100": -0.5, "Mo111": 2.38, "Cl114": -0.72}, "gap_eV": {"r²SCAN+rVV10": 3.33, "HSE06-D3(BJ)": 4.13}, "dipole_e_Å": -0.34}, {"state": "the products on the surface", "energy_eV": -0.63, "lengths_Å": {"Mo111–S100": 2.3, "Cl114–Si71": 2.03, "Mo111–Cl114": 3.7, "S100–Si71": 4.72}, "height_of_its_Mo_above_the_undisturbed_layer's_highest_heavy_atom_Å": 0.8, "bonded_neighbours_Å": {"Si71": "O65 1.61, O78 1.61, O66 1.63, Cl114 2.03", "S100": "C99 1.84, Mo111 2.30", "Mo111": "O112 1.69, O113 1.69, Cl115 2.27, S100 2.30", "Cl114": "Si71 2.03"}, "bader_charges_e": {"Si71": 3.29, "S100": -0.39, "Mo111": 2.35, "Cl114": -0.78}, "gap_eV": {"r²SCAN+rVV10": 3.2, "HSE06-D3(BJ)": 3.98}, "dipole_e_Å": -0.65}, {"state": "the surface without what leaves", "energy_eV": 0.18, "lengths_Å": {"Cl114–Si71": 2.03}, "bonded_neighbours_Å": {"Si71": "O78 1.61, O65 1.61, O66 1.63, Cl114 2.03", "Cl114": "Si71 2.03"}, "bader_charges_e": {"Si71": 3.3, "Cl114": -0.78}, "gap_eV": {"r²SCAN+rVV10": 6.23, "HSE06-D3(BJ)": 7.36}, "dipole_e_Å": -0.6}]}], "rates": {"celsius": [250, 400, 550], "gas_pressure_Pa": 10, "log10_collisions_with_a_site_per_second": [4.2, 4.2, 4.1], "the_whole_molecule": {"vibrations": "estimated", "entropy_of_adsorption_J_per_mol_K_at_400_C_and_1_bar": -163, "desorption": {"log10_prefactor_per_second_at_400_C": 16.4, "arrhenius_activation_energy_eV_at_400_C": {"r²SCAN+rVV10": 0.59, "optB88-vdW": 0.6, "HSE06-D3(BJ)": 0.66, "ωB97M-V": 0.59}, "log10_rate_constant_per_second": {"r²SCAN+rVV10": [10.7, 12.0, 12.8], "rev-vdW-DF2": [12.7, "at once", "at once"], "optB88-vdW": [10.6, 12.0, 12.8], "HSE06-D3(BJ)": [10.0, 11.5, 12.4], "ωB97M-V": [10.7, 12.0, 12.8], "spread": [2.7, null, null]}}, "log10_share_of_sites_taken_if_it_did_not_react": {"r²SCAN+rVV10": [-6.5, -7.9, -8.7], "rev-vdW-DF2": [-8.5, -9.4, -9.9], "optB88-vdW": [-6.4, -7.8, -8.6], "HSE06-D3(BJ)": [-5.8, -7.3, -8.2], "ωB97M-V": [-6.5, -7.8, -8.7], "spread": [2.7, 2.1, 1.7]}}, "reactions": [{"equation": "MoO₂Cl₂ → MoO₂Cl₂*, with new covalent bonds", "note": "By r²SCAN+rVV10 at 250 °C its product mostly falls back, so its rate rests on the assumed further step, and would be higher if that is quicker.", "vibrations": "calculated and estimated", "over_its_transition_state_from_the_bound_molecule": {"log10_prefactor_per_second_at_400_C": 11.8, "arrhenius_activation_energy_eV_at_400_C": {"r²SCAN+rVV10": 0.14, "rev-vdW-DF2": 0.11, "optB88-vdW": 0.15, "HSE06-D3(BJ)": 0.19, "ωB97M-V": 0.23}, "log10_rate_constant_per_second": {"r²SCAN+rVV10": [10.4, 10.7, 10.9], "rev-vdW-DF2": [10.8, 11.0, 11.1], "optB88-vdW": [10.4, 10.7, 10.9], "HSE06-D3(BJ)": [10.0, 10.4, 10.7], "ωB97M-V": [9.6, 10.1, 10.4], "spread": [1.2, 0.9, 0.7]}}, "log10_reverse_rate_constant_per_second": {"r²SCAN+rVV10": [2.9, 5.2, 6.6], "rev-vdW-DF2": [4.3, 6.3, 7.6], "optB88-vdW": [4.5, 6.5, 7.7], "HSE06-D3(BJ)": [3.0, 5.3, 6.7], "ωB97M-V": [4.0, 6.0, 7.4], "spread": [1.6, 1.3, 1.1]}, "log10_rate_of_first_reaching_its_product_per_site_per_second": {"r²SCAN+rVV10": [3.7, 2.8, 2.2], "rev-vdW-DF2": [2.3, 1.6, 1.2], "optB88-vdW": [3.7, 2.9, 2.2], "HSE06-D3(BJ)": [3.9, 3.1, 2.4], "ωB97M-V": [3.1, 2.2, 1.7], "spread": [1.6, 1.5, 1.2]}, "log10_rate_per_site_per_second_if_it_were_the_only_reaction": {"r²SCAN+rVV10": [1.1, -2.3, -4.4], "rev-vdW-DF2": [-2.0, -4.7, -6.4], "optB88-vdW": [-0.6, -3.6, -5.5], "HSE06-D3(BJ)": [1.2, -2.2, -4.3], "ωB97M-V": [-0.9, -3.8, -5.6], "spread": [3.2, 2.5, 2.1]}}, {"equation": "[C₄H₉S]* + MoO₂Cl₂ → Cl* + [C₄H₉S]MoO₂Cl, where the inhibitor's group is in square brackets", "vibrations": "estimated", "over_its_transition_state_from_the_bound_molecule": {"log10_prefactor_per_second_at_400_C": 11.8, "arrhenius_activation_energy_eV_at_400_C": {"r²SCAN+rVV10": 1.03, "rev-vdW-DF2": 0.93, "optB88-vdW": 1.0, "HSE06-D3(BJ)": 1.0, "ωB97M-V": 1.1}, "log10_rate_constant_per_second": {"r²SCAN+rVV10": [1.9, 4.1, 5.5], "rev-vdW-DF2": [2.8, 4.8, 6.1], "optB88-vdW": [2.1, 4.3, 5.7], "HSE06-D3(BJ)": [2.2, 4.3, 5.7], "ωB97M-V": [1.2, 3.6, 5.1], "spread": [1.6, 1.2, 1.0]}}, "log10_reverse_rate_constant_per_second": {"r²SCAN+rVV10": [3.6, 5.8, 7.1], "rev-vdW-DF2": [3.8, 5.9, 7.2], "optB88-vdW": [3.5, 5.7, 7.1], "HSE06-D3(BJ)": [3.3, 5.5, 6.9], "ωB97M-V": [3.3, 5.5, 6.9], "spread": [0.5, 0.4, 0.3]}, "desorption_of_its_by_product": {"log10_rate_constant_per_second": {"r²SCAN+rVV10": [12.4, "at once", "at once"], "rev-vdW-DF2": ["at once", "at once", "at once"], "optB88-vdW": [10.5, 12.5, "at once"], "HSE06-D3(BJ)": [10.5, 12.6, "at once"], "ωB97M-V": [11.8, "at once", "at once"]}}, "log10_chance_that_a_colliding_molecule_reacts_before_it_leaves": {"r²SCAN+rVV10": [-8.8, -7.9, -7.3], "rev-vdW-DF2": [-9.8, -8.7, -7.9], "optB88-vdW": [-8.5, -7.7, -7.1], "HSE06-D3(BJ)": [-7.9, -7.2, -6.7], "ωB97M-V": [-9.5, -8.4, -7.7], "spread": [1.9, 1.5, 1.2]}, "log10_rate_per_site_per_second_if_it_were_the_only_reaction": {"r²SCAN+rVV10": [-4.6, -3.8, -3.2], "rev-vdW-DF2": [-5.6, -4.5, -3.8], "optB88-vdW": [-4.3, -3.5, -3.0], "HSE06-D3(BJ)": [-3.6, -3.0, -2.6], "ωB97M-V": [-5.2, -4.2, -3.6], "spread": [2.0, 1.5, 1.2]}}]}}, "run_times": ["annealing of the layer with the learned potential PET-MAD and D3(BJ) (110 atoms): 317 s on 16 vCPUs (AMD EPYC).", "search for the precursor's poses on the layer with the learned potential PET-MAD and D3(BJ) (115 atoms): 489 s on 16 vCPUs (Intel Xeon).", "search for the precursor's reaction in the layer with the learned potential PET-MAD and D3(BJ), 2 runs (115 atoms): 1,236 to 2,334 s each on 16 vCPUs (AMD EPYC, Intel Xeon).", "r²SCAN+rVV10 relaxation of a molecule in the DFT code, with the learned potential PET-MAD choosing the steps, 2 runs (5 to 18 atoms): 22 to 356 s each on 8 vCPUs (AMD EPYC, Intel Xeon).", "r²SCAN+rVV10 single point of a molecule in the DFT code, with a search for lower electronic states, 2 runs (5 to 18 atoms): 33 to 257 s each on 8 vCPUs (AMD EPYC, Intel Xeon).", "r²SCAN+rVV10 relaxation, with the learned potential PET-MAD choosing the steps, 12 runs (97 to 115 atoms): 35 to 216 s each on 16 vCPUs (AMD EPYC, Intel Xeon).", "anneals by molecular dynamics, and relaxations with a learned potential, and not DFT, 4 runs (115 atoms): 114 to 170 s each on one shared H100.", "r²SCAN+rVV10 single point, with a search for lower electronic states, 7 runs (97 to 115 atoms): 70 to 222 s each on 16 vCPUs (AMD EPYC, Intel Xeon).", "r²SCAN+rVV10 search for a saddle in the DFT code, with the learned potential PET-MAD choosing the steps, 3 runs (115 atoms): 80 to 168 s each on 16 vCPUs (AMD EPYC, Intel Xeon).", "rev-vdW-DF2 single point, with a search for lower electronic states (110 atoms): 126 s on 16 vCPUs (Intel Xeon).", "optB88-vdW single point, with a search for lower electronic states (110 atoms): 28 s on 16 vCPUs (AMD EPYC).", "HSE06-D3(BJ) single point, with a search for lower electronic states (110 atoms): 455 s on 16 vCPUs (Intel Xeon).", "ωB97M-V single point, with a search for lower electronic states (110 atoms): 424 s on 16 vCPUs (AMD EPYC).", "rev-vdW-DF2 single point of a molecule in the DFT code, with a search for lower electronic states, 2 runs (5 to 18 atoms): 16 to 58 s each on 8 vCPUs (AMD EPYC).", "optB88-vdW single point of a molecule in the DFT code, with a search for lower electronic states, 2 runs (5 to 18 atoms): 15 to 56 s each on 8 vCPUs (AMD EPYC).", "HSE06-D3(BJ) single point of a molecule in the DFT code, with a search for lower electronic states (5 atoms): 23 s on 8 vCPUs (AMD EPYC).", "ωB97M-V single point of a molecule in the DFT code, with a search for lower electronic states (5 atoms): 38 s on 8 vCPUs (AMD EPYC).", "HSE06-D3(BJ) single point of a molecule in the DFT code, with a search for lower electronic states (18 atoms): 63 s on 16 vCPUs (Intel Xeon).", "ωB97M-V single point of a molecule in the DFT code, with a search for lower electronic states (18 atoms): 122 s on 16 vCPUs (AMD EPYC).", "rev-vdW-DF2 single points on 6 structures in the DFT code, with a search for lower electronic states (115 atoms): 346 s on 16 vCPUs (AMD EPYC).", "optB88-vdW single points on 6 structures in the DFT code, with a search for lower electronic states (115 atoms): 231 s on 16 vCPUs (AMD EPYC).", "HSE06-D3(BJ) single points on 6 structures in the DFT code, with a search for lower electronic states (115 atoms): 3,017 s on 16 vCPUs (Intel Xeon).", "ωB97M-V single points on 6 structures in the DFT code, with a search for lower electronic states (115 atoms): 3,361 s on 16 vCPUs (AMD EPYC).", "r²SCAN+rVV10 force constants by finite differences in the DFT code, 2 runs (110 to 115 atoms): 187 to 1,193 s each on 16 vCPUs (AMD EPYC, Intel Xeon).", "r²SCAN+rVV10 force constants by finite differences in the DFT code (5 atoms): 143 s on 8 vCPUs (AMD EPYC)."]}